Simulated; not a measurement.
{"formula": "CsRbTlSb", "space_group": "Imm2", "property": "effective masses", "method": {"name": "r²SCAN+rVV10 without spin–orbit coupling or phonons, as the bare bands' conductivity masses, averaged over each edge's carriers at 300 K", "program": "The DFT code and BoltzTraP2 26.3.1"}, "notes": ["A carrier's mass is the harmonic mean over directions.", "The distance to the next band is the least at one k-point, among the states within 0.1 eV of the edge.", "Spin–orbit coupling on its heavy atoms can change the masses markedly.", "Coordinates of k are in the reciprocal axes of the conventional cell.", "The remaining notes are on the crystal's structure and ground state.", "With spin–orbit coupling a gap in r²SCAN+rVV10 is usually too narrow, so it needn't be nearer the real one than the gap without."], "caution": "Some of these results are doubtful; see the notes after them.", "values": {"electron_mass_mₑ": 0.72, "electron_masses_by_direction_mₑ": {"along a": 0.53, "along c": 0.72, "along b": 1.1}, "electron_density_of_states_mass_mₑ": 2.0, "effective_density_of_conduction_states_at_300_K_per_cm3": 7.1e+19, "conduction_bottom_at": "near k = (0.39, 0.26, 0.02)", "distance_to_the_next_conduction_band_eV": 1.51, "hole_mass_mₑ": 0.72, "hole_masses_by_direction_mₑ": {"along a": 0.53, "along c": 0.54, "along b": 2.4}, "hole_density_of_states_mass_mₑ": 1.5, "effective_density_of_valence_states_at_300_K_per_cm3": 4.6e+19, "valence_top_at": "near k = (0.13, 0, 1)", "distance_to_the_next_valence_band_eV": 0.82}, "structure": {"cell": {"a": 4.642, "b": 6.195, "c": 11.689}, "sites": [["Cs", "2a", 0, 0, 0], ["Rb", "2b", 0, 0.5, 0.1875], ["Tl", "2b", 0, 0.5, 0.767], ["Sb", "2a", 0, 0, 0.4279]], "relaxed_in": "r²SCAN+rVV10", "starting_structure": "a calculated one from the Alexandria database"}, "ground_state": {"method": "r²SCAN+rVV10", "program": "dft", "energy_above_hull_meV_per_atom": 11, "magnetic_order": "none"}, "notes_on_the_results": {"notes": ["The gap of these bands, 0.12 eV, is well under HSE06's with spin–orbit coupling, 0.22, so their edges may be other states than the real ones, or have other shapes.", "The remaining notes are on the crystal's structure and ground state.", "In r²SCAN+rVV10, a gap as narrow as this crystal's is often half the real one, or less.", "Spin–orbit coupling takes the ground state's density of states at the Fermi level from 0.00 to 0.07 per eV per atom."], "on_the_method": {"known_error": "These bands' gap is far from HSE06's, which our tests don't cover, and a light band's mass can then be off by a factor of two or more."}}, "run_times": {"this_property": ["r²SCAN+rVV10 single point with band energies, 2 runs (4 atoms, 135 k-points): 8 s (bands at 2 k-points) and 13 s (bands at 65 k-points) on 4 vCPUs.", "r²SCAN+rVV10 single point with band energies, 5 runs (4 atoms, 135 k-points): from 7 s (bands at 320 k-points) to 14 s (bands at 285 k-points) on 16 vCPUs (Intel Xeon), summing to 56 s.", "BoltzTraP2, band interpolation and Boltzmann transport (4 atoms, 2 bands, 830 irreducible k-points): 23 s on 4 vCPUs (AMD EPYC).", "Together these used 18 vCPU-minutes."]}}